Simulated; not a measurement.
{"formula": "AcGeRuO6", "space_group": "P-31c", "property": "Bader charges", "method": {"name": "r²SCAN, with Bader's analysis of the density", "program": "our DFT code", "known_error": "In our tests on over 100 crystals, our DFT code's and VASP's mean charges of an element differed by 0.01 e in the median, and by about 0.3 e at most, in perchlorates, where our DFT code's match a calculation with all the electrons."}, "notes": ["A Bader charge is not an oxidation state: in a salt it's usually smaller, and in an alloy it also counts how the atoms share the space.", "Our own script averages the atoms' charges, and gives any maximum of the density on a bond between two like atoms of a non-metal or metalloid to those atoms.", "The values leave out spin–orbit coupling.", "The remaining notes are on the crystal's structure and ground state.", "A non-collinear magnetic order, of which none was calculated, may be lower.", "The magnetic orders were compared without spin–orbit coupling, which is strong on Ru, and can change which is lowest.", "r²SCAN can choose the wrong magnetic order, or give one to a crystal that really has none."], "caution": "The crystal's structure or ground state is in some doubt; see the notes after the results.", "structure": {"cell": {"a": 5.113, "c": 10.758}, "sites": [["Ac", "2b", 0, 0, 0], ["Ge", "2c", "1/3", "2/3", 0.25], ["Ru", "2d", "2/3", "1/3", 0.25], ["O", "12i", 0.0075, 0.3831, 0.1504]], "relaxed_in": "r²SCAN", "starting_structure": "a calculated one from the Alexandria database"}, "values": {"mean_charges_e": {"Ac": 2.43, "Ge": 2.52, "Ru": 2.14, "O": -1.18}, "mean_basin_volumes_Å3": {"Ac": 22.4, "Ge": 6.1, "Ru": 9.9, "O": 13.9}}, "ground_state": {"method": "r²SCAN", "program": "our DFT code", "energy_above_hull_meV_per_atom": 0, "magnetic_order": "antiferromagnetic"}, "notes_on_the_results": {"notes": ["The remaining notes are on the crystal's structure and ground state.", "Without a U, the gap in r²SCAN of a compound with moments on an open d shell can be several times too narrow."]}, "run_times": {"this_property": ["Our DFT code, r²SCAN single point with Bader charges (36 atoms, 128 k-points, spin-polarised): 2.3 min on 16 vCPUs (Intel Xeon)."]}}